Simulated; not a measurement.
{"formula": "SrSn2F6", "space_group": "C2/c", "property": "lattice thermal conductivity", "of": {"temperature_K": 300}, "method": {"name": "harmonic phonons by finite displacements in r²SCAN", "program": "Our DFT code for the forces and phonopy 4.13 for the interpolation, with our own scripts for the force constants and sums", "known_error": "In our tests of r²SCAN, 11 of 136 crystals with a measured structure had an imaginary mode, and in 7 crystals whose lowest mode was at 20i to 73i cm⁻¹, VASP's lay within 9 cm⁻¹ of it."}, "notes": ["Wavevectors q are in the reciprocal axes of the conventional cell. After ≡ comes the shortest equivalent one.", "The values leave out spin–orbit coupling.", "The remaining notes are on the crystal's structure and ground state.", "The gap of a halide in r²SCAN is typically 25 to 35% too narrow, by our tests."], "caution": "Some of these results are doubtful; see the notes after them.", "structure": {"cell": {"a": 9.758, "b": 11.826, "c": 5.531, "beta": 106.26}, "sites": [["Sr", "4e", 0, 0.131, 0.25], ["Sn", "8f", 0.1793, 0.3903, 0.074], ["F", "8f", 0.1343, 0.1992, 0.9556], ["F", "8f", 0.142, 0.3145, 0.3831], ["F", "8f", 0.1463, 0.0321, 0.6404]], "relaxed_in": "r²SCAN", "starting_structure": "a calculated one from the Alexandria database"}, "values": {"conductivity_W_per_m_K": null}, "ground_state": {"method": "r²SCAN", "program": "our DFT code", "energy_above_hull_meV_per_atom": 38, "magnetic_order": "none"}, "notes_on_the_results": {"notes": ["No conductivity was calculated, since the Boltzmann equation needs every phonon to be real.", "There are imaginary modes at 1 of the 6 wavevectors that were calculated. The lowest calculated mode is 11i cm⁻¹ at the zone-boundary point q = (1, 0, 0) ≡ (0, 1, 0). It has 40% of its kinetic energy on Sr, 38% on Sn and 22% on F. Sr moves furthest. So the crystal would probably distort at 0 K, unless zero-point motion prevents it. Heat can make such a structure stable, which harmonic phonons can't show.", "The remaining notes are on the crystal's structure and ground state.", "The crystal lies 38 meV per atom above another structure of this formula, one built by analogy in space group P-1."]}, "run_times": {"this_property": ["Our DFT code, r²SCAN single point, 29 runs (18 atoms, 40 k-points): 20 to 48 s each on 4 vCPUs (Intel Xeon), summing to 15 min.", "Our DFT code, r²SCAN single point, 96 runs (36 atoms, 20 k-points): 9 to 43 s each on 16 vCPUs, summing to 24 min.", "Our DFT code, r²SCAN DFPT permittivity and Born charges with their ground state (18 atoms, 36 k-points, further k-points of its own for the field's response): 15 s on 16 vCPUs (AMD EPYC).", "phonopy, phonon spectrum and thermal properties from given force constants (18 atoms): 14 s on 4 vCPUs (Intel Xeon).", "phonopy, phonon density of states from given force constants (18 atoms): 4 s on 4 vCPUs (Intel Xeon).", "Together these used 7.4 vCPU-hours."]}}